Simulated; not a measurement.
{"fragment": "AlI3", "formula": "AlI3", "covered_by": "F*, 12 in the cell, or 11.9 a nm²", "face": "RhAl(110)", "about": "Part of a network of reactions for the thermal atomic layer deposition of RhAl on itself. The slab was cut from the crystal at rev-vdW-DF2's lattice (a = 2.990 Å), and is 6.4 Å thick, with its lowest 50% of atoms held and Al and Rh outermost. In rev-vdW-DF2 it had the lowest surface energy of 8 endings of 5 low-index faces that aren't polar, each in its smallest cell, at chemical potentials midway between those of the film's equilibria with its two neighbouring solids. In rev-vdW-DF2's tests of this slab with Cl, CO and an adatom, a finer k-mesh than the energies' moved an energy of adsorption by up to 0.04 eV (2.3%), a wider cell (where the site was the same) by 0.009 eV (0.5%), and more held layers by 0.06 eV (3.7%), where the percentages are of those energies' mean size.", "method": "Plane-wave PAW DFT in our DFT code. rev-vdW-DF2 made the structures and vibrations, from starts that learned potentials proposed, and r²SCAN+rVV10, optB88-vdW and RPBE are single points on those structures. optB88-vdW is close kin to rev-vdW-DF2, so their agreement shows little. RPBE has no dispersion, so it binds large fragments too weakly, to the slab and to each other. A star marks what is adsorbed. Energies are electronic, with no zero-point energy unless they say so. PET-MAD ran with D3 dispersion. The slab is Al32Rh32, with its lowest 32 atoms held, in a cell of 1.01 nm² by 25 Å, with a dipole correction. Its k-mesh is 2×2 shifted for structures and 3×3 for energies, which are extrapolated from a Gaussian smearing of 0.2 eV. Each energy had a search for lower electronic states. rev-vdW-DF2's also tested for a magnet, and the other methods have spin only where it found one. In a bond or a structure the slab's atoms are marked (s) and the layer's (l), and z is from the slab's highest atom under the layer alone. Atoms count as bonded within 1.22 times the sum of their covalent radii plus 0.1 Å, and hollows of different stacking aren't told apart. Wavenumbers are with the slab held still, so by the reduced mass the stretch of a bond to one of its atoms is too low, by up to about half where that atom is much the lighter. The layer is held still too, so the stretch of a heavy atom's bond to one of its light atoms can be several times too low. The layer's copies are spectators, and whatever the equation names is added to them. Every structure has that same count, which stay whole on the slab but are arranged anew, and its energy is taken against the layer alone, as its own search arranged it, which needn't be the lowest way. What is added can squeeze the spectators into the rest of a small cell, which can cost more than on a wide face at this coverage. Only a metal atom that is added, bare or in a complex, may bond to spectators, and not if one of its ligands is their like. Any other bond to one counts as another species, and so as another step. Whether such a layer would form, or last at a process's temperature, isn't tested here.", "the_layer_alone_in_rev-vdW-DF2": {"copies_by_their_bonds": {"F to 2 Al": 6, "F to 1 Al and 1 Rh": 4, "F to 1 Al": 2}, "it_rebuilds_the_face": "It moves atoms of the slab by up to about 1.8 Å."}, "known_errors": ["Against 9 binding energies of H, O and small molecules on Ru, Rh and Ir, derived from measurements, the mean absolute error was 0.33 eV (29% of the mean size) in rev-vdW-DF2, 0.49 (43%) in r²SCAN+rVV10, 0.33 (29%) in optB88-vdW and 0.29 (25%) in RPBE. In rev-vdW-DF2, all of them were too strong. RPBE's error is mostly that of NH₃ and two alkanes, which it binds too weakly or not at all. In rev-vdW-DF2, 7 differences between them of over 0.2 eV (0.61 on average) were 25% off, and 100% had the right sign. So rev-vdW-DF2 missed our pass mark (0.2 eV and 25%, with differences under 50% off and 85% right in sign). Trends between faces are barely tested. No measured case had a halogen, a precursor or a large ligand, or was on Mo or a compound.", "In all 26 whole reactions that were checked against tabulated enthalpies (of metal halides, carbonyls and RuO₄), all four methods put the way from the gaseous precursor to the film too far uphill, by a mean 1.6 to 1.9 eV a molecule (47% to 57% of the mean size). Their spread doesn't show this error, and how it's shared among the steps is unknown.", "That check is of clean faces. Among spectators only two values were checked, water's binding among O on Ru and CO's barrier to burning among O on Rh (with 0.44 of a layer, against the measured 0.5), and the mean absolute error was 0.18 eV (20% of the mean size) in rev-vdW-DF2, 0.33 (37%) in r²SCAN+rVV10, 0.18 (21%) in optB88-vdW and 0.27 (30%) in RPBE. These are too few for a pass.", "A lower arrangement may exist. A fragment that is no step's reactant has seldom had such a start.", "Of 161 random states and tops on covered faces, a search twice as long from another seed found one lower by over 0.1 eV for 29 (18%), by 1.12 eV at most, and only a higher one for 25. It found one for 1 of the 2 that had none.", "In 14 random cases with no spin in the narrower cells, VASP's r²SCAN+rVV10 gave the saddles' heights over their two ends within 0.008 eV of this program's on average (1.0% of their mean size), and 0.04 eV at worst."], "search": "The learned potential PET-MAD relaxed 112 starts, and then 144 changes to the lowest. The starts brought the free molecule down onto the layer or into a hole in it, or took its poses from the clean face, so a lower form may lie behind a barrier. One more had DFT's state on the clean face, held while the spectators settled. Some were set aside, as it broke up (24 starts); one of the slab's atoms left its site (21 starts); a spectator rose out of contact with the slab (1 start). Another learned potential relaxed the lowest again. DFT relaxed 7 of the proposed structures.", "reaction": "AlI3(g) → AlI3*", "its_energy_eV": {"covered": {"rev-vdW-DF2": -2.59, "r²SCAN+rVV10": -3.13, "optB88-vdW": -2.61, "RPBE": -0.78, "range": "2.35 eV, 103% of their mean size (0.54 eV without RPBE)", "signs": "agree"}, "clean": {"rev-vdW-DF2": -3.07, "r²SCAN+rVV10": -3.33, "optB88-vdW": -2.98, "RPBE": -1.58}}, "rise_from_the_clean_face_eV": {"rev-vdW-DF2": 0.48, "r²SCAN+rVV10": 0.19, "optB88-vdW": 0.37, "RPBE": 0.8, "range": "0.61 eV, 133% of their mean size (0.29 eV without RPBE)", "signs": "agree"}, "in_rev-vdW-DF2": {"bonded": "I to 1 Al and 1 Rh; I to 1 Rh; Al to a spectator's F", "bonded_on_the_clean_face": "Al to 2 Al and 1 Rh; I to 1 Rh (×3)", "bonds_to_the_slab_Å": {"I2–Rh(s)": [2.82], "I2–Al(s)": [3.22], "I3–Rh(s)": [2.83]}, "own_bonds_Å": {"Al1–I2": 2.58, "Al1–I3": 2.58, "Al1–I4": 2.45}, "bader_charge_e": 0.72, "bader_charges_e": {"Al1": 2.22, "I2": -0.42, "I3": -0.42, "I4": -0.66}, "work_function_eV": {"the_layer_alone": 7.03, "with_it": 5.97}, "wavenumbers_cm-1": "23 27 60 69 78 83 92 92 140 296 362 458", "to_the_nearest_spectators_Å": ["Al1–F(l) 1.76", "I3–F(l) 3.05", "I2–F(l) 3.10"], "structure_Å": "Al1 0.00 0.00 1.86; I2 -0.10 2.49 1.18; I3 -2.34 -0.85 1.18; I4 0.79 -0.50 4.12; Al(s) 2.36 2.08 -0.86; Rh(s) -0.12 1.93 -1.59; Rh(s) -1.95 -0.64 -1.61; F(l) 0.88 -0.77 0.55; F(l) -4.34 0.87 -0.35; F(l) -2.86 2.91 -0.17"}, "notes": ["AlI3* is bound differently on the clean face (Al to 2 Al and 1 Rh; I to 1 Rh (×3)), so the two faces' values are of unlike states."], "doubts": ["Some of these results are doubtful; see the notes after them."], "notes_on_the_results": {"doubts": ["AlI3*, with the layer, moves an atom of the slab by about 2.35 Å, so it doesn't simply lie on the face as that was cut.", "In rev-vdW-DF2 3 of 7 starts of AlI3* didn't stay as they were. The lowest of those moved an atom of the surface by 3.7 Å, 0.87 eV below the given state, which may be short-lived.", "On PET-MAD 34 of 112 starts of AlI3* broke up, so it may split where it reaches the slab, as most of those starts put it in a ready hole in the layer. Its state is only the lowest that stayed whole.", "In rev-vdW-DF2 3 of 4 starts of AlI3* on the clean face didn't stay as they were. The lowest of those became AlI2* + I*, 0.26 eV below the given state, which may be short-lived.", "On PET-MAD 93 of 112 starts of AlI3* on the clean face broke up, so it may split as it lands. Its state is only the lowest that stayed whole."]}, "run_times": ["a search for a fragment's layers with the learned potential PET-MAD (84 atoms): 1,673 s on 16 vCPUs (AMD EPYC).", "anneals by molecular dynamics, and relaxations with a learned potential, and not DFT (76 atoms): 103 s on one shared H100.", "relaxations with a learned potential, and not DFT, 2 runs (76 to 80 atoms): 1 s each on one shared H100.", "rev-vdW-DF2 relaxation of a slab in our DFT code, 12 runs (76 to 80 atoms): 71 to 338 s each on 16 vCPUs (AMD EPYC, Intel Xeon).", "rev-vdW-DF2 single point on a slab in our DFT code, with a search for lower electronic states, 6 runs (76 to 80 atoms): 27 to 624 s each on 16 vCPUs (AMD EPYC, Intel Xeon).", "a search for a fragment's poses with the learned potential PET-MAD (68 atoms): 393 s on 16 vCPUs (AMD EPYC).", "a search for a fragment's poses among spectators with the learned potential PET-MAD (80 atoms): 795 s on 16 vCPUs (Intel Xeon).", "a search for spectators' places around a held fragment with the learned potential PET-MAD (80 atoms): 248 s on 16 vCPUs (AMD EPYC).", "r²SCAN+rVV10 single point on a slab in our DFT code, with a search for lower electronic states, 3 runs (76 to 80 atoms): 97 to 135 s each on 16 vCPUs (AMD EPYC).", "optB88-vdW single point on a slab in our DFT code, with a search for lower electronic states, 3 runs (76 to 80 atoms): 32 to 38 s each on 16 vCPUs (AMD EPYC).", "RPBE single point on a slab in our DFT code, with a search for lower electronic states, 3 runs (76 to 80 atoms): 24 to 49 s each on 16 vCPUs (AMD EPYC, Intel Xeon).", "rev-vdW-DF2 force constants of an adsorbate by finite differences in our DFT code (80 atoms): 227 s on 16 vCPUs (AMD EPYC)."]}